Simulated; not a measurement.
{"formula": "CsKRhF6", "space_group": "P312", "property": "band gap", "method": {"name": "HSE06, without phonons or spin–orbit coupling", "program": "dft", "known_error": "In our one test on a magnet of a 4d or 5d metal HSE06's gap was about 2 eV wider than the measured one, and in 44 magnetic insulators of 3d metals it missed by 0.7 eV on average."}, "notes": ["The least direct gap is taken within one spin.", "HSE06's band edges were sought on its k-mesh, at points where the ground state's bands lie at or near their edges, and where its own levels pointed to a narrower gap. So a place that symmetry doesn't fix is usually taken from those bands, and is only rough.", "An atomic sphere holds only a third to three quarters of a 4d or 5d ion's spin.", "Coordinates of k are in the reciprocal axes of the conventional cell.", "The remaining notes are on the crystal's structure and ground state.", "r²SCAN can choose the wrong magnetic order, or give one to a crystal that really has none."], "caution": "The crystal's structure or ground state is in some doubt; see the notes after the results.", "structure": {"cell": {"a": 6.256, "c": 5.872}, "sites": [["Cs", "1a", 0, 0, 0], ["K", "1d", "1/3", "2/3", 0.5], ["Rh", "1f", "2/3", "1/3", 0.5], ["F", "6l", 0.4157, 0.081, 0.6878]], "relaxed_in": "r²SCAN", "starting_structure": "a calculated one from the Alexandria database"}, "values": {"band_gap_eV": 2.37, "gap_type": "indirect, but nearly direct", "valence_top_at": "M", "conduction_bottom_at": "Γ", "least_direct_gap_eV": 2.39, "least_direct_gap_at": "near k = (0, 0, 0.07)", "sizes_of_the_largest_moments_within_atomic_spheres_μB": {"Rh": 0.64}}, "ground_state": {"method": "r²SCAN", "program": "dft", "energy_above_hull_meV_per_atom": 54, "band_gap_eV": 0.51, "magnetic_order": "ferromagnetic", "kind_of_order_is_decided_in_this_method": false}, "notes_on_the_results": {"notes": ["Both edges belong to the minority spin.", "The remaining notes are on the crystal's structure and ground state.", "The magnetic order is undecided, since the lowest states are too close to rank with confidence.", "The gap depends on the order: in r²SCAN and on the same k-points, another state, with opposed spins and no net moment, has a gap that is 0.07 eV wider.", "The ground state leaves out spin–orbit coupling, which is strong on Rh, and can change or remove the moments, and with them the order and any gap."]}, "run_times": {"this_property": ["HSE06 single point with band energies (9 atoms, 4×4×4 k-mesh, bands at 2 k-points, spin-polarised): 43 s on 16 vCPUs (Intel Xeon)."]}}